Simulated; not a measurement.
{"formula": "AgIrF6", "space_group": "I-4m2", "property": "effective masses", "method": {"name": "r²SCAN without spin–orbit coupling or phonons, as the bare bands' conductivity masses, averaged over each edge's carriers at 300 K", "program": "The DFT code and BoltzTraP2 26.3.1"}, "notes": ["A carrier's mass is the harmonic mean over directions.", "The distance to the next band is the least at one k-point, among the states within 0.1 eV of the edge.", "The moments are held in their order, which a real crystal may have lost at 300 K. Another order, even of nearly the same energy, can halve or double a heavy mass.", "Values are capped at 50 mₑ. A heavier mass is only rough, and the interpolation's noise can make it far too light.", "The remaining notes are on the crystal's structure and ground state.", "The ground state's two gaps alone don't show whether spin–orbit coupling has inverted the bands.", "With spin–orbit coupling a gap in r²SCAN is usually too narrow, unless the bands are inverted, so it needn't be nearer the real one than the gap without.", "The magnetic orders were compared without spin–orbit coupling, which is strong on Ir, and can change which is lowest.", "r²SCAN can choose the wrong magnetic order, or give one to a crystal that really has none."], "caution": "Some of these results are doubtful; see the notes after them.", "values": {"electron_mass_mₑ": 17, "electron_masses_by_direction_mₑ": {"in the ab plane": 43, "along c": 7.7}, "electron_density_of_states_mass_mₑ": 16, "effective_density_of_conduction_states_at_300_K_per_cm3": 1.7e+21, "distance_to_the_next_conduction_band_of_its_spin_eV": 0.0, "hole_mass_mₑ": 4.9, "hole_masses_by_direction_mₑ": {"in the ab plane": 3.3, "along c": "over 50"}, "hole_density_of_states_mass_mₑ": 5.7, "effective_density_of_valence_states_at_300_K_per_cm3": 3.4e+20, "distance_to_the_next_valence_band_of_its_spin_eV": 0.33}, "structure": {"cell": {"a": 6.16, "c": 6.326}, "sites": [["Ag", "2a", 0, 0, 0], ["Ir", "2c", 0, 0.5, 0.25], ["F", "4f", 0, 0.5, 0.541], ["F", "8h", 0.2197, 0.7197, 0.25]], "relaxed_in": "r²SCAN", "starting_structure": "a calculated one from the Open Quantum Materials Database"}, "ground_state": {"method": "r²SCAN", "program": "dft", "energy_above_hull_meV_per_atom": 56, "magnetic_order": "antiferromagnetic"}, "notes_on_the_results": {"notes": ["Spin–orbit coupling, which is left out, takes much of r²SCAN's gap, so the real masses may be far from these, and even several times lighter.", "Holes: 3.31 mₑ in the ab plane and 79 along c, with a harmonic mean of 4.86. Their density-of-states mass, with all bands and valleys, is 5.67 mₑ. At the edge's own wavevector, the next band of its spin lies 0.33 eV lower. Among the states within 0.1 eV of the edge, that vertical distance is no smaller.", "The gap of these bands, 0.50 eV, is well under HSE06's, 2.00, so their edges may be other states than the real ones, or have other shapes.", "The magnetic cell is twice as large as the crystal's primitive cell. That folds the bands, so the next band can be the same one, brought from another wavevector.", "The remaining notes are on the crystal's structure and ground state.", "The crystal's relaxation began in space group F-43m with 8 atoms in the primitive cell, and didn't keep that symmetry.", "The crystal lies 56 meV per atom above another structure of this formula, one from OQMD in space group R-3.", "Without a U, the gap in r²SCAN of a compound with moments on an open d shell can be several times too narrow."], "on_the_method": {"known_error": "We have no test on magnets or on bands as narrow as its electrons' and holes', whose masses depend strongly on the functional, and whose real carriers often hop as small polarons."}}, "run_times": {"this_property": ["r²SCAN single point with band energies, 4 runs (16 atoms, 150 k-points, spin-polarised): from 17 s (bands at 36 k-points) to 88 s (bands at 320 k-points) on 16 vCPUs (Intel Xeon), summing to 3.5 min.", "BoltzTraP2, band interpolation and Boltzmann transport (16 atoms, 8 bands, 143 irreducible k-points): 8 s on 4 vCPUs (Intel Xeon).", "Together these used 57 vCPU-minutes."]}}